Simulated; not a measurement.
{"formula": "HfTa6Mo2", "space_group": "C2/m", "property": "Bader charges", "method": {"name": "r²SCAN, with Bader's analysis of the density", "program": "our DFT code", "known_error": "In our tests on over 100 crystals, our DFT code's and VASP's mean charges of an element differed by 0.01 e in the median, and by about 0.3 e at most, in perchlorates, where our DFT code's match a calculation with all the electrons."}, "notes": ["Sites are numbered by element in the order of the structure's list, and are given only where an element's atoms differ by 0.05 e or more.", "A Bader charge is not an oxidation state: in a salt it's usually smaller, and in an alloy it also counts how the atoms share the space.", "Our own script averages the atoms' charges, and gives any maximum of the density on a bond between two like atoms of a non-metal or metalloid to those atoms.", "Electrons between the atoms, as in an electride, count as an atom's unless the density has a maximum there.", "The values leave out spin–orbit coupling."], "structure": {"cell": {"a": 10.448, "b": 3.252, "c": 9.979, "beta": 108.66}, "sites": [["Hf", "2a", 0, 0, 0], ["Ta", "4i", 0.0091, 0, 0.3324], ["Ta", "4i", 0.3212, 0, 0.1196], ["Ta", "4i", 0.3309, 0, 0.4357], ["Mo", "4i", 0.3311, 0, 0.7718]], "relaxed_in": "r²SCAN", "starting_structure": "a calculated one from the Alexandria database"}, "values": {"mean_charges_e": {"Hf": 1.05, "Ta": 0.09, "Mo": -0.79}, "charges_of_unlike_sites_e": {"Ta1": 0.11, "Ta2": -0.04, "Ta3": 0.2}, "mean_basin_volumes_Å3": {"Hf": 15.1, "Ta": 17.9, "Mo": 19.0}}, "ground_state": {"method": "r²SCAN", "program": "our DFT code", "energy_above_hull_meV_per_atom": 27, "magnetic_order": "none"}, "run_times": {"this_property": ["Our DFT code, r²SCAN single point with Bader charges (9 atoms, 576 k-points): 22 s on 16 vCPUs (AMD EPYC)."]}}